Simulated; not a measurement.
{"formula": "RbNaTl2Br4", "space_group": "P2/m", "property": "spin–orbit splittings at the band edges", "method": {"name": "r²SCAN with spin–orbit coupling", "program": "dft", "known_error": "In our tests on 11 semiconductors with no atom heavier than tellurium, r²SCAN's split-off energies were typically 5% under the measured ones (in Carrier and Wei, arXiv:cond-mat/0403409), while its gaps are usually too narrow, and its spin splittings have had only one test against measurement (Sakano et al., arXiv:1205.3005)."}, "notes": ["The bands, and so the gap, were made self-consistent with spin–orbit coupling, with no atom moved.", "The crystal has an inversion, which with time reversal keeps every level twofold, so no band's spins are split.", "Coordinates of k are in the reciprocal axes of the conventional cell.", "The remaining notes are on the crystal's structure and ground state.", "Without spin–orbit coupling, the gap in r²SCAN+rVV10 of a halide of Tl or Pb is typically about 10% too narrow.", "With spin–orbit coupling a gap in r²SCAN+rVV10 is usually too narrow, so it needn't be nearer the real one than the gap without."], "values": {"r²SCAN_gap_without_the_coupling_eV": 3.29, "r²SCAN_gap_with_the_coupling_eV": 3.03, "valence_top_at": "zone-boundary point k = (0, 0, 0.5)", "conduction_bottom_at": "zone-boundary point k = (0.5, 0.5, −0.5)", "valence_spin_splitting_meV": 0, "valence_spin_splitting_coefficient_α_eV_Å": 0, "conduction_spin_splitting_meV": 0, "conduction_spin_splitting_coefficient_α_eV_Å": 0}, "structure": {"cell": {"a": 7.959, "b": 4.568, "c": 8.065, "beta": 108.9}, "sites": [["Rb", "1a", 0, 0, 0], ["Na", "1e", 0.5, 0.5, 0], ["Tl", "1f", 0, 0.5, 0.5], ["Tl", "1g", 0.5, 0, 0.5], ["Br", "2m", 0.2727, 0, 0.769], ["Br", "2n", 0.2671, 0.5, 0.2404]], "relaxed_in": "r²SCAN+rVV10", "starting_structure": "a calculated one from the Alexandria database"}, "ground_state": {"method": "r²SCAN+rVV10", "program": "dft", "energy_above_hull_meV_per_atom": 50, "magnetic_order": "none"}, "notes_on_the_results": {"notes": ["Without the coupling, neither edge is a threefold level that lies clear of the other bands, so no split-off energy is given."]}, "run_times": {"this_property": ["r²SCAN single point, 2 runs (8 atoms): 5 s (32 k-points) and 17 s (128 k-points) on 4 vCPUs (Intel Xeon).", "r²SCAN single point with band energies, 2 runs (8 atoms, 32 k-points): 11 s (bands at 96 k-points) and 13 s (bands at 34 k-points) on 4 vCPUs (Intel Xeon).", "r²SCAN+SOC single point with band energies (8 atoms, 32 k-points, with a search for the band edges over many further k-points): 8 s on 16 vCPUs (Intel Xeon).", "Together these used 5.2 vCPU-minutes."]}}